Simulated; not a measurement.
{"formula": "Ba2BiAlS5", "space_group": "Pnma", "property": "refractive index and optical absorption", "method": {"name": "r²SCAN with spin–orbit coupling, by independent particles, with the shift that would give HSE06's gap without the coupling, and without excitons, local fields or phonons", "program": "dft", "known_error": "In our tests it missed 15 measured gaps of compounds of Tl, Pb or Bi by 0.4 eV on average, mostly too low, and eight refractive indices were 4% too high."}, "notes": ["Each transition is smeared by 0.1 eV, which limits how well an onset is placed.", "The remaining notes are on the crystal's structure and ground state.", "Without spin–orbit coupling, the gap in r²SCAN+rVV10 of a compound of Pb, Bi or Po can be far wider than the real one, as it is in PbTe and Bi₂Te₃.", "With spin–orbit coupling a gap in r²SCAN+rVV10 is usually too narrow, so it needn't be nearer the real one than the gap without."], "caution": "The crystal's structure or ground state is in some doubt; see the notes after the results.", "values": {"refractive_index_at_long_wavelengths": 2.39, "electronic_permittivity": 5.72, "refractive_index_at_589_nm": 2.55, "refractive_index_at_589_nm_by_polarisation": {"along a": 2.5, "along b": 2.6, "along c": 2.56}, "birefringence_at_long_wavelengths": 0.071, "birefringence_at_589_nm": 0.102, "abbe_number": 9.9, "onset_of_direct_absorption_at_1_per_μm_eV": 3.01, "onset_above_band_gap_eV": 0.1, "onset_of_direct_absorption_at_10_per_μm_eV": 3.21, "direct_absorption_at_589_nm_per_μm": 0, "efficiency_of_an_ideal_solar_cell_0.5_μm_thick_by_direct_absorption_percent": 4.3}, "structure": {"cell": {"a": 12.151, "b": 8.916, "c": 8.901}, "sites": [["Ba", "8d", 0.1774, 0.0094, 0.114], ["Bi", "4c", 0.4842, 0.25, 0.9595], ["Al", "4c", 0.4054, 0.25, 0.3246], ["S", "4c", 0.0046, 0.25, 0.9695], ["S", "4c", 0.2265, 0.25, 0.3781], ["S", "4c", 0.2859, 0.25, 0.869], ["S", "8d", 0.0549, 0.5506, 0.6768]], "relaxed_in": "r²SCAN+rVV10", "starting_structure": "a guess, made by putting other elements into another crystal's structure, and relaxing or resizing it with learned potentials"}, "ground_state": {"method": "r²SCAN+rVV10", "program": "dft", "energy_above_hull_meV_per_atom": 0, "magnetic_order": "none"}, "notes_on_the_results": {"notes": ["Every transition is moved up by 0.52 eV, which without the coupling would make the least direct gap 3.40 eV, as in HSE06. The coupling narrows r²SCAN's least direct gap by 0.41 eV, to 2.47 eV, which the shift makes 2.99 eV. It narrows r²SCAN's band gap by 0.41 eV, and the same change turns the 3.32 eV in HSE06 into 2.91 eV.", "The polarisations' onsets lie close together: their spread, from where one reaches 1 per μm to where all do, is 0.05 eV.", "Up to 10 eV, the mean ε₂, smoothed by 0.1 eV, has peaks of 4.6 at 3.7 eV and 8.6 at 6.8 eV.", "Sunlight (AM1.5G) offers 2.4 mA/cm² above the band gap of 2.91 eV, of which a film 500 nm thick on a mirror, with no reflection at its front, absorbs 1.8 by direct transitions. With only the radiative loss of a perfect absorber with that gap, a film's efficiency would be 4.3%.", "Without the coupling, by the same functional and shift, absorption would reach 1 per μm at 3.57 eV, which is 0.25 eV above its band gap of 3.32 eV; the index at 589 nm would be 2.50; the Abbe number would be 13.6; a film's efficiency would be 1.0%.", "The remaining notes are on the crystal's structure and ground state.", "The ground state's band edges weren't searched for again with spin–orbit coupling, so its gap with that may be too wide."]}, "run_times": {"this_property": ["r²SCAN single point (36 atoms, 18 k-points): 32 s on 4 vCPUs (AMD EPYC).", "r²SCAN single point (36 atoms, 36 k-points): 14 s on 16 vCPUs (AMD EPYC).", "r²SCAN single point with band energies, 2 runs (36 atoms, 18 k-points): 17 s (bands at 19 k-points) and 37 s (bands at 49 k-points) on 16 vCPUs (AMD EPYC).", "HSE06 single point with band energies (36 atoms, 8 k-points, bands at 5 k-points): 32 s on 32 vCPUs (AMD EPYC).", "r²SCAN+SOC single point with band energies (36 atoms, 18 k-points, with a search for the band edges over many further k-points): 47 s on 16 vCPUs (AMD EPYC).", "r²SCAN+SOC single point with independent-particle optics (36 atoms, 36 k-points, 288-point k-mesh for the optics, 696 bands): 25 min on 16 vCPUs (AMD EPYC).", "r²SCAN single point with independent-particle optics, 2 runs (36 atoms, 348 bands): 69 s (24 k-points, k·p interpolation between the k-points) and 2.6 min (36 k-points, 288-point k-mesh for the optics) on 16 vCPUs (AMD EPYC).", "Together these used 8.4 vCPU-hours."]}}